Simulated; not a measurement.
{"formula": "As2Te2S", "space_group": "P-1", "property": "refractive index and optical absorption", "method": {"name": "r²SCAN+rVV10 by independent particles, moved to HSE06's gap, without excitons, local fields, phonons or spin–orbit coupling", "program": "dft", "known_error": "In our tests on 54 crystals with direct gaps over 1.2 eV, it missed the refractive index measured below the gap by 3% on average, while Abbe numbers were about a quarter too high, and absorption near the edge was often only half the measured."}, "notes": ["Local fields would lower the index and the absorption most for light polarised perpendicular to its chains. If p, d or f levels of Te form a band edge, spin–orbit coupling mixes them, which can brighten a weak or forbidden transition, though not one that parity forbids, and can shrink the spread between polarisations.", "Coordinates of k are in the reciprocal axes of the conventional cell."], "caution": "Some of these results are doubtful; see the notes after them.", "structure": {"cell": {"a": 6.094, "b": 6.685, "c": 7.64, "alpha": 80.08, "beta": 79.14, "gamma": 77.26}, "sites": [["As", "2i", 0.0673, 0.2429, 0.2349], ["As", "2i", 0.3547, 0.7342, 0.1245], ["Te", "2i", 0.2194, 0.2193, 0.8892], ["Te", "2i", 0.399, 0.3708, 0.3314], ["S", "2i", 0.2, 0.9068, 0.361]], "relaxed_in": "r²SCAN+rVV10", "starting_structure": "a calculated one from the Alexandria database"}, "values": {"refractive_index_at_long_wavelengths": 3.43, "electronic_permittivity": 11.7, "refractive_index_at_589_nm": 4.12, "refractive_index_at_589_nm_by_polarisation": {"at 35° from c": 3.67, "at 48° from a": 4.1, "at 21° from b": 4.55}, "birefringence_at_long_wavelengths": 0.433, "birefringence_at_589_nm": 0.882, "abbe_number": null, "onset_of_direct_absorption_at_1_per_μm_eV": 1.02, "onset_above_band_gap_eV": 0.25, "onset_of_direct_absorption_at_10_per_μm_eV": 2.11, "direct_absorption_at_589_nm_per_μm": 10, "efficiency_of_an_ideal_solar_cell_0.5_μm_thick_by_direct_absorption_percent": 21.1}, "ground_state": {"method": "r²SCAN+rVV10", "program": "dft", "energy_above_hull_meV_per_atom": 59, "magnetic_order": "none"}, "notes_on_the_results": {"notes": ["Every transition is moved up by 0.34 eV, which makes the least direct gap 0.94 eV, as in HSE06. The band gap in HSE06 is 0.77 eV, and without phonons nothing is absorbed between the two.", "The transition across r²SCAN+rVV10's least direct gap, at a point near k = (0.44, 0.26, 0.28), is weak: its Kane energy 2|p|²/m is 0.17 eV, as a mean over polarisations. The first transition at that point whose mean Kane energy is 1 eV or more lies 1.11 eV higher.", "Some polarisation reaches 1 per μm at 0.97 eV, and at 1.21 eV all of them do, a spread of 0.24 eV. The first polarisation lies at 43° from b and the last nearly perpendicular to the ab plane, 62° apart.", "Up to 8 eV, the mean ε₂, smoothed, has a peak of 18 at 3.2 eV.", "Light of 589 nm lies above the direct gap, so the index there is the real part of a complex one, which we haven't tested and which can change fast with the wavelength. The mean index rises by 0.2580 from 656 to 486 nm, for an Abbe number of 12.1, which doesn't count, since the crystal absorbs at or near those wavelengths.", "Sunlight (AM1.5G) offers 56.2 mA/cm² above the band gap of 0.77 eV, of which a film 500 nm thick on a mirror, with no reflection at its front, absorbs 47.0 by direct transitions. With only the radiative loss of a perfect absorber with that gap, a film's efficiency would be 21.1%.", "The onsets share the error of HSE06's gap. In our tests on 27 semiconductors to which it gave under 1 eV, HSE06 missed the measured gap by 0.2 eV on average.", "The remaining notes are on the crystal's structure and ground state.", "The crystal's relaxation moved far from the starting structure.", "Another structure of this formula, one built by analogy with a form of Bi₂Te₂S, in space group R-3m, whose strongest bonds, judged by their lengths, form layers, lies 28 meV per atom below the crystal.", "In r²SCAN+rVV10, a gap as narrow as this crystal's is often half the real one, or less."]}, "run_times": {"this_property": ["HSE06 single point with band energies (10 atoms, 60 k-points, bands at 7 k-points): 30 s on 32 vCPUs (AMD EPYC).", "r²SCAN+rVV10 single point with independent-particle optics, 2 runs (10 atoms, 120 k-points): 24 s (1 k-point for the optics, 17 empty bands) and 5.3 min (53 empty bands) on 16 vCPUs (AMD EPYC).", "Together these used 1.8 vCPU-hours."]}}